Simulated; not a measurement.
{"formula": "MgGeF6", "space_group": "R-3", "property": "surface energy and band edges", "of": {"face": "(1 0 -1 1)", "termination": "half a plane of Mg, with F at 0.65 Å beneath it as cut"}, "method": {"name": "r²SCAN on a slab, with HSE06 for the band edges that are marked so", "program": "dft", "known_error": "In our tests on ten faces, ionisation energies were on average 0.4 eV off in HSE06 and 0.8 in r²SCAN, and up to 1.1 and 1.7 too low (MgO), and seven faces' affinities 0.3 and 0.4 eV off on average, and up to 0.9 and 1.2; the surface energy is untested."}, "notes": ["The band edges are the crystal's own, and leave out the face's states in the gap.", "The cut leaves half of one plane on each side, and a face that ends in a whole plane can have very different values.", "The cut breaks 13.0 Mg–F (1.98 Å) bonds per nm², for the two new faces together.", "The slab is bare and stoichiometric. A learned potential (PET-OMat) chose its cut and starting positions, from which r²SCAN relaxed it, with its middle held. A reconstruction may have been missed.", "The remaining notes are on the crystal's structure and ground state.", "The gap of a halide in r²SCAN is typically 25 to 35% too narrow, by our tests."], "caution": "Some of these results are doubtful; see the notes after them.", "structure": {"cell": {"a": 5.01, "c": 13.119}, "sites": [["Mg", "3a", 0, 0, 0], ["Ge", "3b", 0, 0, 0.5], ["F", "18f", 0.0183, 0.4027, 0.2458]], "relaxed_in": "r²SCAN", "starting_structure": "a calculated one, made by putting other elements into a structure from the Materials Project or the Crystallography Open Database and relaxing it with the learned potential PET-OMat", "slab": {"atoms": 80, "thickness_A": 20.6, "surface_cell": {"a": 5.24, "b": 8.81, "gamma": 93.0}}}, "values": {"surface_energy_J_per_m2": 0.85, "ionisation_energy_eV": 11.19, "electron_affinity_eV": 3.99, "ionisation_energy_hse06_eV": 12.4, "electron_affinity_hse06_eV": 3.67, "gap_at_face_eV": 6.1, "filled_surface_states_above_valence_top_eV": 1.11, "tensile_surface_stress_averaged_over_directions_N_per_m": -0.7, "outer_atoms_move_out_from_slab_middle_A": {"Mg": -1.59}}, "ground_state": {"method": "r²SCAN", "program": "dft", "energy_above_hull_meV_per_atom": 0, "magnetic_order": "none"}, "notes_on_the_results": {"notes": ["Relaxing forms new Mg–F bonds of 1.92 Å in place of severed ones.", "It moves Mg atoms by up to 1.7 Å, so the values are of a face that has rearranged, and may no longer end as it was cut.", "The gap is wider than any in our tests, so the band edges may be off by more than in those."]}, "run_times": {"this_property": ["The learned potential PET-OMat, first guess at the structure, which DFT may not use (8 atoms): 12 s on 4 vCPUs (AMD EPYC).", "The learned potential PET-OMat, screening and relaxations of candidate slabs, 3 runs (at most 128 atoms): from 2.0 min (1 face) to 14 min (14 faces) on 16 vCPUs (AMD EPYC), summing to 18 min.", "r²SCAN relaxation in a fixed cell, 6 runs (cell with vacuum): from 18 s (24 atoms, 16 k-points, 5 steps) to 33 s (80 atoms, 8 k-points, 4 steps) on 16 vCPUs (AMD EPYC), summing to 2.6 min.", "r²SCAN single point, 5 runs: from 8 s (8 atoms, 112 k-points) to 20 s (24 atoms, 16 k-points, cell with vacuum) on 4 vCPUs (AMD EPYC), summing to 67 s.", "r²SCAN single point, 7 runs (cell with vacuum): from 10 s (48 atoms, 6 k-points) to 33 s (80 atoms, 12 k-points) on 16 vCPUs (AMD EPYC), summing to 2.2 min.", "r²SCAN single point with band energies, 3 runs (cell with vacuum): from 29 s (40 atoms, 16 k-points, bands at 38 k-points) to 66 s (80 atoms, 12 k-points, bands at 29 k-points) on 16 vCPUs (AMD EPYC), summing to 2.7 min.", "r²SCAN single point with band energies (8 atoms, 4×4×4 k-mesh, bands at 1 k-point): 5 s on 4 vCPUs (AMD EPYC).", "HSE06 single point (8 atoms, 4×4×4 k-mesh): 6 s on 16 vCPUs (AMD EPYC).", "HSE06 single point, 3 runs (cell with vacuum): from 23 s (24 atoms, 9 k-points) to 77 s (48 atoms, 6 k-points) on 16 vCPUs (AMD EPYC), summing to 2.6 min.", "Together these used 7.7 vCPU-hours.", "These runs were for 3 cuts of its faces together."]}}